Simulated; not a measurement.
{"formula": "SrPdPt2Si2", "space_group": "P-3m1", "property": "plasma frequency and Fermi velocity", "method": {"name": "r²SCAN", "program": "The DFT code and BoltzTraP2 26.3.1", "known_error": "In our tests on 28 metals, its plasma frequencies missed the measured ones by 13% in the median and were mostly too high, most of all in the magnets Fe and FeSn, at 1.7 and 2.6 times the measured."}, "notes": ["BoltzTraP2 interpolated the bands from 214 irreducible k-points. The sums over the Fermi surface are at 300 K, without spin–orbit coupling. The plasma frequency is Drude's, unscreened. All electrons are taken to have one mean free path λ, which isn't calculated. Correlations that make electrons heavier are left out."], "structure": {"cell": {"a": 4.184, "c": 7.332}, "sites": [["Sr", "1a", 0, 0, 0], ["Pd", "1b", 0, 0, 0.5], ["Pt", "2d", "1/3", "2/3", 0.3157], ["Si", "2d", "1/3", "2/3", 0.6727]], "relaxed_in": "r²SCAN", "starting_structure": "a calculated one from the Alexandria database"}, "values": {"plasma_frequency_eV": 5.84, "rms_fermi_velocity_1e5_m_per_s": 7.86, "resistivity_times_mean_free_path_1e-16_ohm_m2": 13.1, "lowest_plasma_frequency_eV": 1.42, "highest_plasma_frequency_eV": 7.08, "resistivity_times_mean_free_path_along_best_axis_1e-16_ohm_m2": 9.15, "resistivity_times_mean_free_path_along_worst_axis_1e-16_ohm_m2": 98.2}, "ground_state": {"method": "r²SCAN", "program": "dft", "energy_above_hull_meV_per_atom": 33, "magnetic_order": "none"}, "notes_on_the_results": {"notes": ["The plasma frequency is 7.08 eV in the ab plane and 1.42 along c, with a root mean square of 5.84. On their own k-mesh, these sums have 0.39 states per eV and atom at the Fermi level.", "The resistivity times λ is 9.15 × 10⁻¹⁶ Ω m² in the ab plane and 98.2 along c, with a harmonic mean of 13.1."]}, "run_times": {"this_property": ["r²SCAN single point with band energies, 2 runs (6 atoms, 450 k-points): 13 s (bands at 94 k-points) and 20 s (bands at 214 k-points) on 4 vCPUs (AMD EPYC).", "r²SCAN single point with band energies (6 atoms, 450 k-points, bands at 320 k-points): 10 s on 16 vCPUs (AMD EPYC).", "BoltzTraP2, band interpolation and Boltzmann transport, 2 runs (6 atoms, 4 bands): 11 s (94 irreducible k-points) and 12 s (214 irreducible k-points) on 4 vCPUs (AMD EPYC).", "Together these used 6.4 vCPU-minutes."]}}